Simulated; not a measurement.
{"formula": "BaAl2As2", "space_group": "P2_1/c", "property": "spin–orbit splittings at the band edges", "method": {"name": "r²SCAN with spin–orbit coupling", "program": "dft", "known_error": "In our tests on 11 semiconductors with no atom heavier than tellurium, r²SCAN's split-off energies were typically 5% under the measured ones (in Carrier and Wei, arXiv:cond-mat/0403409), while its gaps are usually too narrow, and its spin splittings have had only one test against measurement (Sakano et al., arXiv:1205.3005)."}, "notes": ["The bands, and so the gap, were made self-consistent with spin–orbit coupling, with no atom moved.", "The crystal has an inversion, which with time reversal keeps every level twofold, so no band's spins are split.", "Coordinates of k are in the reciprocal axes of the conventional cell.", "The remaining notes are on the crystal's structure and ground state.", "The gap in r²SCAN+rVV10 is typically 20 to 30% too narrow, by our tests."], "structure": {"cell": {"a": 7.598, "b": 9.882, "c": 7.598, "beta": 115.22}, "sites": [["Ba", "4e", 0.0851, 0.096, 0.2771], ["Al", "4e", 0.4402, 0.7108, 0.8755], ["Al", "4e", 0.4413, 0.0062, 0.7662], ["As", "4e", 0.2315, 0.6827, 0.0545], ["As", "4e", 0.2895, 0.1172, 0.9644]], "relaxed_in": "r²SCAN+rVV10", "starting_structure": "a guess, made by putting other elements into another crystal's structure, and relaxing or resizing it with learned potentials"}, "values": {"r²SCAN_gap_without_the_coupling_eV": 1.3, "r²SCAN_gap_with_the_coupling_eV": 1.29, "valence_top_at": "near k = (0.16, 0.27, −0.15)", "conduction_bottom_at": "near k = (0.31, 0, −0.04)", "valence_spin_splitting_meV": 0, "valence_spin_splitting_coefficient_α_eV_Å": 0, "conduction_spin_splitting_meV": 0, "conduction_spin_splitting_coefficient_α_eV_Å": 0}, "ground_state": {"method": "r²SCAN+rVV10", "program": "dft", "energy_above_hull_meV_per_atom": 13, "magnetic_order": "none"}, "notes_on_the_results": {"notes": ["Without the coupling, neither edge is a threefold level that lies clear of the other bands, so no split-off energy is given."]}, "run_times": {"this_property": ["r²SCAN single point (20 atoms, 3×3×3 k-mesh): 14 s on 4 vCPUs (AMD EPYC).", "r²SCAN single point (20 atoms, 90 k-points): 13 s on 16 vCPUs (AMD EPYC).", "r²SCAN single point with band energies, 2 runs (20 atoms, 3×3×3 k-mesh): 15 s (bands at 72 k-points) and 19 s (bands at 56 k-points) on 16 vCPUs (AMD EPYC).", "r²SCAN single point with band energies (20 atoms, 3×3×3 k-mesh, bands at 10 k-points): 20 s on 4 vCPUs (AMD EPYC).", "r²SCAN+SOC single point with band energies (20 atoms, 3×3×3 k-mesh, with a search for the band edges over many further k-points): 44 s on 16 vCPUs (AMD EPYC).", "Together these used 27 vCPU-minutes."]}}